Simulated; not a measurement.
{"fragment": "CH2CF2", "formula": "C2H2F2", "face": "Ir(111)", "about": "Part of a network of reactions for the thermal atomic layer deposition of Ir on itself. The slab was cut from the crystal at rev-vdW-DF2's lattice (a = 3.859 Å), and is 11.1 Å thick, with its lowest 67% of atoms held. In rev-vdW-DF2's tests of this slab with Cl, CO and an adatom, a finer k-mesh than the energies' moved an energy of adsorption by up to 0.02 eV (1.0%), a wider cell (where the site was the same) by 0.05 eV (2.3%), and more held layers by 0.06 eV (2.9%), where the percentages are of those energies' mean size.", "method": "Plane-wave PAW DFT. rev-vdW-DF2 made the structures and vibrations, from starts that learned potentials proposed, and r²SCAN+rVV10, optB88-vdW and RPBE are single points on those structures. optB88-vdW is close kin to rev-vdW-DF2, so their agreement shows little, and RPBE has no dispersion, so it binds large fragments too weakly. A star marks what is adsorbed. Each fragment is alone in its cell on a clean face, where a film that grows is crowded and rough. Energies are electronic, with no zero-point energy unless they say so. The slab is Ir96, with its lowest 64 atoms held, in a cell of 1.03 nm² by 27.5 Å, with a dipole correction. Its k-mesh is 2×2 shifted for structures and 3×3 shifted for energies, which are extrapolated from a Gaussian smearing of 0.2 eV. Each energy had a search for lower electronic states. rev-vdW-DF2's also tested for a magnet, and the other methods have spin only where it found one. Free molecules and solids were relaxed in rev-vdW-DF2 too, in cells and meshes of their own, and each method has one cutoff for them and the slab. Atoms count as bonded within 1.22 times the sum of their covalent radii plus 0.1 Å, and hollows of different stacking aren't told apart. Wavenumbers are with the slab held still, so by the reduced mass the stretch of a bond to one of its atoms is too low, by up to about half where that atom is much the lighter.", "search": "The learned potential PET-MAD relaxed 56 starts, which were made by docking it at random sites. It then tried 32 changes to the lowest. Another learned potential relaxed 96 more starts. DFT relaxed 3 of the proposed structures.", "known_errors": ["Against 9 binding energies of H, O and small molecules on Ru, Rh and Ir, derived from measurements, the mean absolute error was 0.33 eV (29% of the mean size) in rev-vdW-DF2, 0.49 (43%) in r²SCAN+rVV10, 0.33 (29%) in optB88-vdW and 0.29 (25%) in RPBE. In rev-vdW-DF2, all of them were too strong. RPBE's error is mostly that of NH₃ and two alkanes, which it binds too weakly or not at all. In rev-vdW-DF2, 7 differences between them of over 0.2 eV (0.61 on average) were 25% off, and 100% had the right sign. So rev-vdW-DF2 missed our pass mark (0.2 eV and 25%, with differences under 50% off and 85% right in sign). Trends between faces are barely tested. No measured case had a halogen, a precursor or a large ligand, or was on Mo or a compound.", "A random 75 early fragments were searched again, about three times as hard and from another seed. In rev-vdW-DF2 that found a state over 0.1 eV lower (3% of a mean formation energy) in 6 of them, by at most 0.8 eV. The larger ones among them had had about 50 to 65 starts on PET-MAD, where later ones have 112."], "first_starts_that_became_something_else_on_PET-MAD": {"CH2CF* + F*": 1}, "adsorption_energy_eV": {"reaction": "CH2CF2(g) → CH2CF2*", "rev-vdW-DF2": -1.44, "r²SCAN+rVV10": -1.72, "optB88-vdW": -1.45, "RPBE": -0.56, "range": "1.16 eV, 90% of their mean size (0.28 eV without RPBE)", "signs": "agree"}, "formation_energy_eV": {"reaction": "2 CH4(g) + 2 HF(g) → CH2CF2* + 4 H2(g)", "rev-vdW-DF2": 2.29, "r²SCAN+rVV10": 2.33, "optB88-vdW": 2.22, "RPBE": 3.46, "range": "1.24 eV, 48% of their mean size (0.11 eV without RPBE)", "signs": "agree"}, "desorption": {"about": "Whole, by detailed balance with an ideal gas, assuming that every collision sticks with no barrier, on 15 sites a nm². It may react sooner. The adsorbate's atoms vibrate harmonically on a rigid slab, with imaginary modes and those under 50 cm⁻¹ raised to that, which understates the entropy of what is loosely bound.", "°C": [200, 300, 400], "rev-vdW-DF2_zero_point_change_on_adsorbing_eV": 0.02, "free_energy_of_adsorption_at_10_Pa_eV": {"rev-vdW-DF2": [-0.14, 0.13, 0.39], "r²SCAN+rVV10": [-0.42, -0.15, 0.11], "optB88-vdW": [-0.15, 0.12, 0.38], "RPBE": [0.74, 1.01, 1.27]}, "log10_rate_constant_per_s": {"rev-vdW-DF2": [2.5, 5.1, 6.8], "r²SCAN+rVV10": [-0.4, 2.6, 4.8], "optB88-vdW": [2.5, 5.0, 6.8], "RPBE": [11.9, 12.8, 13.4], "range": [12.3, 10.2, 8.6], "range_without_RPBE": [2.9, 2.5, 2.0]}}, "in_rev-vdW-DF2": {"bonded": "C to 1 Ir (×2)", "bonds_to_the_slab_Å": {"C1–Ir(s)": [2.13], "C4–Ir(s)": [2.1]}, "own_bonds_Å": {"C1–H2": 1.1, "C1–H3": 1.1, "C1–C4": 1.51, "C4–F5": 1.38, "C4–F6": 1.38}, "bader_charge_e": -0.28, "bader_charges_e": {"C1": -0.1, "H2": 0.05, "H3": 0.05, "C4": 0.97, "F5": -0.63, "F6": -0.63}, "work_function_eV": {"clean": 5.75, "with_it": 5.83}, "d_band_centre_of_the_bonded_atoms_when_clean_eV": -2.13, "largest_move_of_a_slab_atom_Å": 0.13, "wavenumbers_cm-1": "42 103 124 229 232 404 439 520 661 677 861 891 1045 1101 1105 1367 2966 3037", "structure_Å": "C1 0.00 0.00 2.15; H2 -0.40 0.90 2.63; H3 -0.39 -0.91 2.63; C4 1.51 0.01 2.14; F5 2.03 -1.08 2.81; F6 2.02 1.11 2.80; Ir(s) -0.63 0.00 0.12; Ir(s) 2.09 0.01 0.13"}, "run_times": ["a search for a fragment's poses with the learned potential PET-MAD (102 atoms): 390 s on 16 vCPUs (AMD EPYC).", "relaxations with a learned potential, and not DFT (102 atoms): 10 s on one shared H100.", "rev-vdW-DF2 relaxation of a slab, 4 runs (96 to 102 atoms): 58 to 217 s each on 16 vCPUs (AMD EPYC, Intel Xeon).", "rev-vdW-DF2 single point on a slab, with a search for lower electronic states, 3 runs (96 to 102 atoms): 30 to 468 s each on 16 vCPUs (AMD EPYC).", "r²SCAN+rVV10 single point on a slab, with a search for lower electronic states, 2 runs (96 to 102 atoms): 206 to 312 s each on 16 vCPUs (AMD EPYC).", "optB88-vdW single point on a slab, with a search for lower electronic states, 2 runs (96 to 102 atoms): 52 to 73 s each on 16 vCPUs (AMD EPYC).", "RPBE single point on a slab, with a search for lower electronic states, 2 runs (96 to 102 atoms): 39 to 109 s each on 16 vCPUs (AMD EPYC, Intel Xeon).", "rev-vdW-DF2 force constants of an adsorbate by finite differences in the DFT code (102 atoms): 897 s on 16 vCPUs (AMD EPYC)."]}